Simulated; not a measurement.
{"formula": "Ca3TeO6", "space_group": "R-3", "property": "band gap", "method": {"name": "HSE06, without phonons or spin–orbit coupling, but for the values that name the coupling", "program": "dft", "known_error": "In our tests on crystals other than halides to which it gave 4 to 6 eV, HSE06 missed 14 measured band gaps by 0.4 eV on average, nearly always too narrow, and 28 edges of absorption by as much, either way."}, "notes": ["The change that spin–orbit coupling makes to the gap is from HSE06 made self-consistent with it.", "Coordinates of k are in the reciprocal axes of the conventional cell."], "caution": "The crystal's structure or ground state is in some doubt; see the notes after the results.", "values": {"band_gap_eV": 5.45, "gap_type": "indirect", "valence_top_at": "zone-boundary point k = (0.5, 0, 0.5)", "conduction_bottom_at": "Γ", "least_direct_gap_eV": 5.9, "least_direct_gap_at": "Γ", "band_gap_with_spin_orbit_eV": 5.45, "least_direct_gap_with_spin_orbit_eV": 5.9}, "structure": {"cell": {"a": 5.771, "c": 13.804}, "sites": [["Ca", "3a", 0, 0, 0], ["Ca", "6c", 0, 0, 0.2691], ["Te", "3b", 0, 0, 0.5], ["O", "18f", 0.0421, 0.2887, 0.5821]], "relaxed_in": "r²SCAN", "starting_structure": "a calculated one from the Alexandria database"}, "ground_state": {"method": "r²SCAN", "program": "dft", "energy_above_hull_meV_per_atom": 30, "band_gap_eV": 4.35, "band_gap_with_spin_orbit_eV": 4.36, "magnetic_order": "none"}, "notes_on_the_results": {"notes": ["The remaining notes are on the crystal's structure and ground state.", "The crystal lies 30 meV per atom above another structure of this formula, one built by analogy with a form of Mg₃TeO₆, in space group R-3 too but with its atoms arranged differently.", "Another structure of this formula, one from the Materials Project in space group P2_1/c, lies 28 meV per atom below the crystal."]}, "run_times": {"this_property": ["HSE06 single point with band energies, 2 runs (10 atoms): 9 s (3×3×3 k-mesh, bands at 1 k-point) and 12 s (50 k-points, bands at 2 k-points) on 16 vCPUs (AMD EPYC).", "HSE06+SOC single point with band energies (10 atoms, 3×3×3 k-mesh, bands at 1 k-point): 29 s on 16 vCPUs (AMD EPYC).", "Together these used 13 vCPU-minutes."]}}